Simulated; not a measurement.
{"formula": "Tl2UI2Br4", "space_group": "C2/m", "property": "band gap", "method": {"name": "HSE06, without phonons or spin–orbit coupling", "program": "dft", "known_error": "We have no test on such magnets, and in our tests on four magnetic dioxides of actinides HSE06 missed the measured gap by 0.3 eV on average."}, "notes": ["The least direct gap is taken within one spin.", "Spin–orbit coupling, which is left out, may narrow this gap.", "In our tests on 202 insulators with thallium, it took 0.15 eV off the gap in the median, and up to 1.0.", "HSE06's band edges were sought on its k-mesh, at points where the ground state's bands lie at or near their edges, and where its own levels pointed to a narrower gap. So a place that symmetry doesn't fix is usually taken from those bands, and is only rough.", "Coordinates of k are in the reciprocal axes of the conventional cell.", "The remaining notes are on the crystal's structure and ground state.", "The ground state's moments on uranium are the spins alone, without the orbital moments that spin–orbit coupling brings. The real moments on uranium, and their order, may be quite different, or they may vanish.", "r²SCAN+U can choose the wrong magnetic order, or give one to a crystal that really has none."], "caution": "The crystal's structure or ground state is in some doubt; see the notes after the results.", "structure": {"cell": {"a": 14.138, "b": 7.657, "c": 7.828, "beta": 123.56}, "sites": [["Tl", "4i", 0.2453, 0, 0.7896], ["U", "2a", 0, 0, 0], ["I", "4i", 0.2513, 0, 0.3465], ["Br", "8j", 0.0483, 0.2517, 0.8045]], "relaxed_in": "r²SCAN+U (U = 1 eV on uranium)", "starting_structure": "a calculated one from the Alexandria database"}, "values": {"band_gap_eV": 2.69, "gap_type": "indirect", "valence_top_at": "near k = (0, 0.22, 0)", "conduction_bottom_at": "zone-boundary point k = (1, 0, −0.5)", "least_direct_gap_eV": 2.79, "least_direct_gap_at": "zone-boundary point k = (1, 0, −0.5)", "band_gap_with_spin_orbit_eV": null, "sizes_of_the_largest_moments_within_atomic_spheres_μB": {"U": 1.94}}, "ground_state": {"method": "r²SCAN+U", "program": "dft", "energy_above_hull_meV_per_atom": 13, "band_gap_eV": 1.55, "band_gap_with_spin_orbit_eV": 1.41, "magnetic_order": "ferromagnetic", "kind_of_order_is_decided_in_this_method": false}, "notes_on_the_results": {"notes": ["Both edges belong to the majority spin.", "HSE06 with spin–orbit coupling isn't set up here for magnets. The change that the coupling makes in r²SCAN+U would leave a gap of 2.55 eV, but what it does to this partly filled shell there needn't hold in HSE06.", "The remaining notes are on the crystal's structure and ground state.", "The magnetic order is undecided, since the lowest states are too close to rank with confidence. The spins lie 7.7 Å or more apart and hardly couple, so they would be paramagnetic at all but the lowest temperatures."]}, "run_times": {"this_property": ["HSE06 single point with band energies, 2 runs (9 atoms, 3×3×3 k-mesh, bands at 8 k-points, spin-polarised): 5.0 to 13 min each on 16 vCPUs.", "PBEsol+U single point, 2 runs (9 atoms, 8 k-points, spin-polarised): 18 to 59 s each on 4 vCPUs (Intel Xeon).", "PBEsol+U search for the lowest filling of the orbitals (9 atoms, 8 k-points, spin-polarised, light settings): 2.2 min on 4 vCPUs (Intel Xeon).", "Together these used 5.1 vCPU-hours."]}}